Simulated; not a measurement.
{"formula": "KBa3NbO6", "space_group": "R-3c", "property": "electric field gradients and quadrupole couplings", "method": {"name": "r²SCAN", "program": "dft", "known_error": "In our tests on 74 crystals, 83 quadrupole couplings of various elements lay typically 10% from the measured ones, and within 25% four times in five, though small ones can be far off."}, "notes": ["The gradients are for atoms at rest. Vzz is the tensor's principal value of largest size. A coupling is the size of eQVzz/h, for the isotope's tabulated quadrupole moment Q (Stone, IAEA, INDC(NDS)-0833, 2021).", "The remaining notes are on the crystal's structure and ground state.", "In a wide-gap oxide of Ti, V, Nb, Ta, Mo or W, the gap in r²SCAN is typically 0 to 15% below the measured edge of absorption, by our tests."], "values": {"sites": {"K": {"Vzz_1e21_V_per_m2": -7.37, "asymmetry": 0.0, "isotope": "39K", "quadrupole_coupling_size_MHz": 10.7, "highest_NQR_line_MHz": 5.37}, "Ba": {"Vzz_1e21_V_per_m2": -16.8, "asymmetry": 0.03, "isotope": "137Ba", "quadrupole_coupling_size_MHz": 95.7, "highest_NQR_line_MHz": 47.9}, "Nb": {"Vzz_1e21_V_per_m2": 1.35, "asymmetry": 0.0, "Vzz_axis": "along c", "isotope": "93Nb", "quadrupole_coupling_size_MHz": 10.5, "highest_NQR_line_MHz": 1.75}, "O": {"Vzz_1e21_V_per_m2": -0.89, "asymmetry": 0.72, "isotope": "17O", "quadrupole_coupling_size_MHz": 0.549, "highest_NQR_line_MHz": 0.152}}}, "structure": {"cell": {"a": 10.199, "c": 12.734}, "sites": [["K", "6a", 0, 0, 0.25], ["Ba", "18e", 0.3547, 0, 0.25], ["Nb", "6b", 0, 0, 0], ["O", "36f", 0.0211, 0.1726, 0.4096]], "relaxed_in": "r²SCAN", "starting_structure": "a guess, made by putting other elements into another crystal's structure, and relaxing or resizing it with learned potentials"}, "ground_state": {"method": "r²SCAN", "program": "dft", "energy_above_hull_meV_per_atom": 0, "magnetic_order": "none"}, "notes_on_the_results": {"notes": ["By Löwdin's projections, Nb's d orbitals hold 3.12 electrons, and dxy + dx²−y² − (dxz + dyz)/2 − dz² is 0.00, with z along the axis of Vzz. These counts move charge from anions to cations, so they compare only between sites with like neighbours, and to about 0.03 electron. A positive imbalance makes Vzz more positive, but uneven p orbitals, which aren't counted, often outweigh it."]}, "run_times": {"this_property": ["r²SCAN single point with electric field gradients (22 atoms, 108 k-points): 33 s on 4 vCPUs (Intel Xeon).", "r²SCAN single point (22 atoms, 108 k-points): 39 s on 4 vCPUs (Intel Xeon).", "Together these used 4.8 vCPU-minutes."]}}